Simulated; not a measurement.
{"formula": "C13H15IO4", "space_group": "P1", "property": "refractive index and optical absorption", "method": {"name": "r²SCAN+rVV10 by independent particles, moved to HSE06's gap, without excitons, local fields, phonons or spin–orbit coupling", "program": "dft", "known_error": "In our tests on three crystals of molecules or rare-gas atoms the refractive index was 6 to 9% too high, partly because their relaxed cells are denser than the measured ones."}, "notes": ["Local fields, which are strong in a molecule or a molecular ion, would lower the index most along its bonds, and can halve the birefringence, though they hardly changed a carbonate's. If p, d or f levels of I form a band edge, spin–orbit coupling mixes them, which can brighten a weak or forbidden transition, though not one that parity forbids, and can shrink the spread between polarisations.", "The onsets rest on HSE06's gap, which is too narrow in such crystals, and leave out excitons, which lower a real edge and so take back much of that error, or reverse it. In our two tests, that gap lay 0.3 and 0.4 eV above the measured edge of absorption.", "Coordinates of k are in the reciprocal axes of the conventional cell.", "The remaining notes are on the crystal's structure and ground state.", "In a crystal of molecules, the gap in r²SCAN+rVV10 was typically 35 to 45% narrower than by G₀W₀ in our tests."], "structure": {"cell": {"a": 6.036, "b": 7.458, "c": 13.874, "alpha": 91.68, "beta": 92.7, "gamma": 91.1}, "sites": [["C", "1a", 0, 0, 0], ["C", "1a", -0.0093, 0.1224, 0.4679], ["C", "1a", 0.0565, 0.2425, 0.3865], ["C", "1a", 0.0777, 0.415, 0.5191], ["C", "1a", 0.1404, 0.7848, 0.2392], ["C", "1a", 0.1591, 0.8501, 0.147], ["C", "1a", 0.2344, 0.4733, 0.0081], ["C", "1a", 0.2755, 0.4072, 0.0997], ["C", "1a", 0.3032, 0.2469, 0.369], ["C", "1a", 0.3308, 0.4349, 0.526], ["C", "1a", 0.4025, 0.5598, 0.961], ["C", "1a", 0.3982, 0.2378, 0.7906], ["C", "1a", 0.4433, 0.2953, 0.4625], ["C", "1a", 0.4605, 0.9466, 0.7383], ["C", "1a", 0.485, 0.4289, 0.1459], ["C", "1a", 0.4905, 0.1196, 0.8704], ["C", "1a", 0.5282, 0.3649, 0.2468], ["C", "1a", 0.6127, 0.579, 0.0061], ["C", "1a", 0.6536, 0.5144, 0.0982], ["C", "1a", 0.7096, 0.936, 0.723], ["C", "1a", 0.7421, 0.1187, 0.882], ["C", "1a", 0.7678, 0.8919, 0.2419], ["C", "1a", 0.7867, 0.9583, 0.15], ["C", "1a", 0.8486, 0.0747, 0.7855], ["C", "1a", 0.9441, 0.8043, 0.2868], ["C", "1a", 0.9818, 0.9361, 0.1013], ["H", "1a", 0.0147, 0.0222, 0.8007], ["H", "1a", -0.0041, 0.5173, 0.5617], ["H", "1a", 0.0629, 0.1393, 0.0013], ["H", "1a", 0.0689, 0.4612, 0.974], ["H", "1a", 0.0967, 0.0071, 0.4768], ["H", "1a", 0.1177, 0.9171, 0.9614], ["H", "1a", 0.1437, 0.3437, 0.1377], ["H", "1a", 0.2753, 0.7119, 0.2727], ["H", "1a", 0.2309, 0.2819, 0.8042], ["H", "1a", 0.3097, 0.8278, 0.1089], ["H", "1a", 0.3529, 0.1129, 0.3439], ["H", "1a", 0.3697, 0.6164, 0.8908], ["H", "1a", 0.3935, 0.4274, 0.6008], ["H", "1a", 0.3645, 0.8406, 0.6987], ["H", "1a", 0.4205, 0.1461, 0.9402], ["H", "1a", 0.4407, 0.1501, 0.5806], ["H", "1a", 0.5059, 0.3521, 0.7773], ["H", "1a", 0.5857, 0.2259, 0.2447], ["H", "1a", 0.6053, 0.3482, 0.4431], ["H", "1a", 0.6596, 0.4484, 0.2841], ["H", "1a", 0.6127, 0.9048, 0.2779], ["H", "1a", 0.6476, 0.0222, 0.1137], ["H", "1a", 0.7417, 0.6511, 0.9708], ["H", "1a", 0.74, 0.9515, 0.6468], ["H", "1a", 0.8156, 0.5367, 0.1345], ["H", "1a", 0.8038, 0.2527, 0.907], ["H", "1a", 0.9229, 0.2189, 0.6734], ["H", "1a", 0.8165, 0.0805, 0.4604], ["H", "1a", 0.9281, 0.7474, 0.3572], ["H", "1a", 0.9617, 0.2153, 0.3187], ["O", "1a", -0.0044, 0.4166, 0.4233], ["O", "1a", 0.0199, 0.2407, 0.5525], ["O", "1a", 0.3283, 0.3731, 0.2964], ["O", "1a", 0.3852, 0.1174, 0.7066], ["O", "1a", 0.4149, 0.9438, 0.8359], ["O", "1a", 0.4752, 0.1335, 0.513], ["O", "1a", 0.7866, 0.9901, 0.9524], ["O", "1a", 0.8621, 0.2391, 0.7367], ["I", "1a", 0.4228, 0.7073, 0.4903], ["I", "1a", 0.8159, 0.6637, 0.7489]], "relaxed_in": "r²SCAN+rVV10", "starting_structure": "a measured one from the Crystallography Open Database"}, "values": {"refractive_index_at_long_wavelengths": 1.73, "electronic_permittivity": 2.99, "refractive_index_at_589_nm": 1.76, "refractive_index_at_589_nm_by_polarisation": {"at 46° from b": 1.69, "at 3° from a": 1.75, "at 44° from c": 1.83}, "birefringence_at_long_wavelengths": 0.121, "birefringence_at_589_nm": 0.134, "abbe_number": 34, "onset_of_direct_absorption_at_1_per_μm_eV": 5.17, "onset_above_band_gap_eV": 0.4, "onset_of_direct_absorption_at_10_per_μm_eV": 5.52, "direct_absorption_at_589_nm_per_μm": 0, "efficiency_of_an_ideal_solar_cell_0.5_μm_thick_by_direct_absorption_percent": 0.0}, "ground_state": {"method": "r²SCAN+rVV10", "program": "dft", "energy_above_hull_meV_per_atom": 235, "magnetic_order": "none"}, "notes_on_the_results": {"notes": ["Every transition is moved up by 0.94 eV, which makes the least direct gap 4.83 eV, as in HSE06. The band gap in HSE06 is 4.77 eV, and without phonons nothing is absorbed between the two.", "The transition across r²SCAN+rVV10's least direct gap, at a point near k = (−0.3, 0.47, 0.17), is weak: its Kane energy 2|p|²/m is 0.04 eV, as a mean over polarisations. The first transition at that point whose mean Kane energy is 1 eV or more lies 1.09 eV higher.", "Direct absorption that is under 1 per μm, but can still matter in a thick piece, begins at the least direct gap of 4.83 eV.", "Some polarisation reaches 1 per μm at 4.83 eV, and at 5.31 eV all of them do, a spread of 0.49 eV. The first polarisation lies at 19° from b and the last at 46° from c, 73° apart. In between, the strongest absorption falls back to 0.73 per μm, at 5.09 eV.", "Up to 12 eV, the mean ε₂, smoothed by 0.1 eV, has peaks of 4.4 at 6.3 eV and 1.6 at 7.1 eV."]}, "run_times": {"this_property": ["HSE06 single point with band energies (66 atoms, 12 k-points, bands at 8 k-points): 72 s on 32 vCPUs (Intel Xeon).", "r²SCAN+rVV10 single point with independent-particle optics (66 atoms, 32 k-points, 16-point k-mesh for the optics, 263 bands, k·p interpolation between the k-points): 1.8 min on 16 vCPUs (Intel Xeon).", "r²SCAN+rVV10 single point with independent-particle optics (66 atoms, 32 k-points, 1 k-point for the optics, 98 empty bands): 95 s on 16 vCPUs (Intel Xeon).", "Together these used 92 vCPU-minutes."]}}